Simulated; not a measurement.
{"formula": "CsK2MnCl8", "space_group": "P2/m", "property": "relaxed structure and formation energy", "method": {"name": "r²SCAN+U+rVV10 (U = 1.7 eV on Mn)", "program": "dft", "known_error": "On oxides and halides with a U in our tests, it missed measured formation enthalpies by 0.03 eV per atom and volumes by 2% on average. Its competing phases and elements may have used any of our builds. Put on one zero, their energies agreed within 0.13 meV per atom in nine of ten, but about one magnetic run in fifty ended in another state."}, "notes": ["A learned potential took the relaxation's first steps, and DFT finished it. No distortion of lower symmetry was looked for, except any that an order of spins or orbitals brings, so the crystal may be unstable against one.", "The hull is built from a list of measured and predicted phases of these elements, in the same method. Most of those were relaxed by a learned potential and then loosely by DFT, which in a few left the potential's cell as it was.", "The energies of the metals with a U, and of O₂, F₂ and Cl₂, each have a shift that is fitted to measured formation enthalpies.", "A label such as Cl1 counts that element's sites, in the structure's order.", "The formation energy is relative to bcc Cs, bcc K, Mn's fitted energy and Cl₂'s fitted energy.", "Our list of phases has no other structure of this formula, so none was compared.", "r²SCAN+U+rVV10 can choose the wrong magnetic order, or give one to a crystal that really has none."], "caution": "Some of these results are doubtful; see the notes after them.", "values": {"formation_energy_eV_per_atom": -1.583, "energy_above_hull_meV_per_atom": 57, "band_gap_eV": 0.0, "states_at_fermi_level_per_eV_per_atom": 0.04, "unenhanced_sommerfeld_coefficient_mJ_per_K2_per_mol_of_atoms": 0.11, "density_g_per_cm3": 2.85, "volume_Å3_per_atom": 26.67, "magnetic_order": "antiferromagnetic", "kind_of_order_is_decided_in_this_method": true, "net_moment_μB_per_formula_unit": 0.0, "dimensions_of_bonding": 3, "is_polar": false, "nearest_neighbours_Å": {"Mn–Cl": 2.29, "Cl–Cl": 2.75, "K–Cl": 3.05, "Cs–Cl": 3.6}, "neighbours": {"Cs": "12 Cl at 3.60 to 3.81 Å [distorted CsCl₁₂ icosahedron]", "K": "10 Cl at 3.05 to 3.41 Å", "Mn": "6 Cl (4 at 2.29 and 2 at 2.30 Å) [MnCl₆ octahedron]", "Cl1": "1 Mn at 2.30 Å, 2 K at 3.34 Å and 2 Cs at 3.62 and 3.81 Å", "Cl2": "1 Cl at 2.75 Å, 2 K at 3.05 and 3.07 Å and 2 Cs at 3.60 Å", "Cl3": "1 Mn at 2.29 Å, 3 K (1 at 3.13, 1 at 3.24 and 1 at 3.41 Å) and 1 Cs at 3.65 Å"}, "shortest_distances_of_other_pairs_Å": {"K–Mn": 3.96}, "lowest_mixture_of_other_formulas": [{"formula": "Cs2MnCl6", "space_group": "Fm-3m", "share_of_atoms": 0.375, "formation_energy_eV_per_atom": -1.705, "structure_is_from": "the Materials Project"}, {"formula": "K2MnCl6", "space_group": "Fm-3m", "share_of_atoms": 0.375, "formation_energy_eV_per_atom": -1.639, "structure_is_from": "the Materials Project"}, {"formula": "KCl3", "space_group": "Pnma", "share_of_atoms": 0.167, "formation_energy_eV_per_atom": -1.197, "structure_is_from": "our own calculations"}, {"formula": "KCl", "space_group": "Fm-3m", "share_of_atoms": 0.083, "formation_energy_eV_per_atom": -2.232, "structure_is_from": "the Materials Project"}], "energy_above_that_mixture_meV_per_atom": 57}, "structure": {"cell": {"a": 5.597, "b": 6.652, "c": 8.985, "beta": 106.93}, "sites": [["Cs", "1a", 0, 0, 0], ["K", "2n", 0.3468, 0.5, 0.6851], ["Mn", "1c", 0, 0, 0.5], ["Cl", "2m", 0.3442, 0, 0.7152], ["Cl", "2n", 0.2465, 0.5, 0.0027], ["Cl", "4o", 0.1664, 0.2441, 0.3801]], "relaxed_in": "r²SCAN+U+rVV10 (U = 1.7 eV on Mn)", "before_relaxation": {"source": "a calculated one from the Alexandria database", "space_group": "P2/m", "cell": {"a": 5.698, "b": 6.845, "c": 9.367, "beta": 106.35}, "sites": [["Cs", "1a", 0, 0, 0], ["K", "2n", 0.3382, 0.5, 0.686], ["Mn", "1c", 0, 0, 0.5], ["Cl", "2m", 0.3309, 0, 0.7077], ["Cl", "2n", 0.2476, 0.5, 0.0032], ["Cl", "4o", 0.1696, 0.2382, 0.3883]]}}, "notes_on_the_results": {"notes": ["The states at the Fermi level are averaged over about 0.1 eV. Its bands overlap so little that this average may be what gives it most of them, so they and the Sommerfeld coefficient are only rough.", "Occupations of the d shells' natural orbitals, out of 1 for each spin, with U = 1.7 eV on Mn: Mn, majority 1.00 × 3, 0.64, 0.63 and minority 0.32 × 2, 0.10 × 2, 0.09.", "Any gap is under 0.05 eV, as the valence and conduction bands touch or nearly do.", "The crystal comes out as a metal with its U, which suits insulators: a U favours moments, and an order of charges or orbitals that would open a gap can be missed."]}, "run_times": {"relaxation_and_ground_state": ["The learned potential PET-OMat, first guess at the structure, which DFT may not use (12 atoms): 14 s on 4 vCPUs (Intel Xeon).", "r²SCAN+U+rVV10 single point, 6 runs (12 atoms, 30 k-points, spin-polarised): 29 to 38 s each on 4 vCPUs (Intel Xeon), summing to 3.2 min.", "r²SCAN+U+rVV10 single point, 14 runs (spin-polarised): from 5 s (12 atoms, 80 k-points, light settings) to 61 s (24 atoms, 75 k-points) on 16 vCPUs, summing to 4.7 min.", "r²SCAN+U+rVV10 search for the lowest filling of the orbitals (12 atoms, 12 k-points, spin-polarised, light settings): 55 s on 4 vCPUs (Intel Xeon).", "r²SCAN+U+rVV10 relaxation (12 atoms, 112 k-points, spin-polarised, 6 steps): 36 s on 16 vCPUs (Intel Xeon).", "r²SCAN+U+rVV10 single point (24 atoms, 75 k-points, spin-polarised): 2.1 min on 16 vCPUs (Intel Xeon).", "r²SCAN+U+rVV10 single point with band energies, 2 runs (24 atoms, 75 k-points, spin-polarised): 32 s (bands at 38 k-points) and 39 s (bands at 73 k-points) on 16 vCPUs.", "Together these used 2.6 vCPU-hours."]}}